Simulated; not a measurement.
{"formula": "ZnBeGe2N4", "space_group": "I-4", "property": "Seebeck coefficient against doping and temperature", "of": {"carriers": "holes"}, "method": {"name": "Boltzmann equation at a constant relaxation time, on r²SCAN's bands with spin–orbit coupling", "program": "The DFT code and BoltzTraP2 26.3.1"}, "notes": ["BoltzTraP2 interpolated the bands from 310 k-points that symmetry leaves distinct, and misses further points near the edges by about 1 meV.", "Each mass is that of one parabolic band with as many holes and the same conductivity or Seebeck coefficient.", "The values without an axis are for grains of all orientations side by side.", "While one sign of carrier conducts, the coefficient depends on how the relaxation time changes with energy, and not on its length. The second set of values has scattering in proportion to the density of states, which in doped crystals missed measurements by more, nearly always falling short, and sometimes had the wrong sign.", "Doping only moves the Fermi level in the static crystal's bands, which is crude at 10²¹ per cm³. Phonon drag and polarons are left out, and whether the crystal can be so doped or so heated isn't calculated.", "The remaining notes are on the crystal's structure and ground state.", "The gap in r²SCAN is typically 20 to 30% too narrow, by our tests."], "caution": "Some of these results are doubtful; see the notes after them.", "structure": {"cell": {"a": 4.352, "c": 8.648}, "sites": [["Zn", "2a", 0, 0, 0], ["Be", "2c", 0, 0.5, 0.25], ["Ge", "2b", 0, 0, 0.5], ["Ge", "2d", 0, 0.5, 0.75], ["N", "8g", 0.2286, 0.2429, 0.3658]], "relaxed_in": "r²SCAN", "starting_structure": "a calculated one from the Open Quantum Materials Database"}, "values": {"net_doping_per_cm3": [1e+18, 1e+19, 1e+20, 1e+21], "seebeck_coefficient_microvolt_per_K": {"300 K": [602, 404, 216, 90], "600 K": [720, 522, 328, 163], "900 K": [792, 594, 398, 215]}, "seebeck_coefficient_with_scattering_by_density_of_states_microvolt_per_K": {"300 K": [536, 339, 154, 33], "600 K": [635, 437, 243, 83], "900 K": [700, 502, 306, 130]}, "seebeck_coefficient_by_axis_microvolt_per_K": {"a": {"300 K": [603, 406, 217, 88], "600 K": [720, 522, 327, 162], "900 K": [791, 593, 397, 214]}, "c": {"300 K": [598, 401, 214, 94], "600 K": [722, 524, 331, 167], "900 K": [794, 596, 400, 217]}}, "conductivity_over_relaxation_time_1e18_per_ohm_m_s": {"300 K": [0.031, 0.31, 3.0, 25], "600 K": [0.026, 0.26, 2.6, 23], "900 K": [0.023, 0.23, 2.3, 21]}, "conductivity_over_relaxation_time_by_axis_1e18_per_ohm_m_s": {"a": {"300 K": [0.033, 0.33, 3.2, 27], "600 K": [0.028, 0.28, 2.8, 25], "900 K": [0.024, 0.24, 2.4, 23]}, "c": {"300 K": [0.027, 0.27, 2.6, 21], "600 K": [0.023, 0.23, 2.2, 20], "900 K": [0.02, 0.2, 2.0, 19]}}, "fermi_level_below_the_valence_band_top_eV": {"300 K": [-0.12, -0.05, 0.01, 0.13], "600 K": [-0.3, -0.18, -0.05, 0.1], "900 K": [-0.51, -0.33, -0.15, 0.06]}, "conductivity_mass_in_electron_masses": {"300 K": [0.92, 0.92, 0.94, 1.1], "600 K": [1.1, 1.1, 1.1, 1.2], "900 K": [1.2, 1.2, 1.2, 1.3]}, "seebeck_mass_in_electron_masses": {"300 K": [2.3, 2.3, 2.4, 3.2], "600 K": [2.9, 2.9, 3.0, 3.5], "900 K": [3.4, 3.4, 3.4, 3.6]}, "highest_power_factor_over_relaxation_time_1e10_W_per_m_K2_s": {"300 K": 20, "600 K": 62, "900 K": 99}, "doping_at_that_power_factor_per_cm3": {"300 K": 1e+21, "600 K": 1e+21, "900 K": 1e+21}, "seebeck_coefficient_at_that_power_factor_microvolt_per_K": {"300 K": 90, "600 K": 163, "900 K": 215}, "with_a_coefficient_of_at_least_100_microvolt_per_K": {"highest_power_factor_over_relaxation_time_1e10_W_per_m_K2_s": {"300 K": 19}, "doping_at_that_power_factor_per_cm3": {"300 K": 7e+20}, "seebeck_coefficient_at_that_power_factor_microvolt_per_K": {"300 K": 100}}, "gap_of_these_bands_eV": 2.91}, "ground_state": {"method": "r²SCAN", "program": "dft", "energy_above_hull_meV_per_atom": 38, "magnetic_order": "none"}, "notes_on_the_results": {"notes": ["The bands have a gap of 2.91 eV, against a gap of 2.91 eV without spin–orbit coupling.", "Within 0.3 eV of their top, the valence bands have maxima at Γ (one valley, shared by 2 bands) and at Γ (one valley, 0.23 eV lower).", "The highest power factor is sought among the dopings of 10¹⁷ to 10²¹ per cm³ that give the coefficient the carriers' own sign, and leave the Fermi level within 0.5 eV of the gap. At 300, 600 and 900 K it is still rising at one of those limits. At 300 K its coefficient is under 100 μV/K in size, so the carriers' own conduction of heat would leave a poor thermoelectric."], "on_the_method": {"known_error": "In our only tests with gaps over 1 eV in r²SCAN, on three oxides and TiCoSb, whose gaps reach 2.2 eV, it fell short of all 14 measured coefficients, typically by a third."}}, "run_times": {"this_property": ["r²SCAN+SOC single point with band energies, 3 runs (8 atoms, 128 k-points): from 10 s (bands at 67 k-points) to 17 s (bands at 165 k-points) on 16 vCPUs (AMD EPYC), summing to 41 s.", "BoltzTraP2, band interpolation and Boltzmann transport (8 atoms, 10 bands, 310 irreducible k-points): 8 s on 4 vCPUs (AMD EPYC).", "BoltzTraP2, band interpolation and search for valleys (8 atoms, 10 bands, 310 irreducible k-points): 5 s on 4 vCPUs (AMD EPYC).", "Together these used 12 vCPU-minutes."]}}